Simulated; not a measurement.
{"formula": "TlHgNbBr6", "space_group": "P-31c", "property": "Bader charges", "method": {"name": "r²SCAN+rVV10, with Bader's analysis of the density", "program": "our DFT code", "known_error": "In our tests on over 100 crystals, our DFT code's and VASP's mean charges of an element differed by 0.01 e in the median, and by about 0.3 e at most, in perchlorates, where our DFT code's match a calculation with all the electrons."}, "notes": ["A Bader charge is not an oxidation state: in a salt it's usually smaller, and in an alloy it also counts how the atoms share the space.", "Our own script averages the atoms' charges, and gives any maximum of the density on a bond between two like atoms of a non-metal or metalloid to those atoms.", "The values leave out spin–orbit coupling."], "caution": "The crystal's structure or ground state is in some doubt; see the notes after the results.", "structure": {"cell": {"a": 7.848, "c": 11.801}, "sites": [["Tl", "2c", "1/3", "2/3", 0.25], ["Hg", "2b", 0, 0, 0], ["Nb", "2d", "2/3", "1/3", 0.25], ["Br", "12i", 0.0663, 0.407, 0.6251]], "relaxed_in": "r²SCAN+rVV10", "starting_structure": "a calculated one from the Alexandria database"}, "values": {"mean_charges_e": {"Tl": 0.74, "Hg": 0.15, "Nb": 2.1, "Br": -0.5}, "mean_basin_volumes_Å3": {"Tl": 33.6, "Hg": 38.0, "Nb": 12.4, "Br": 37.1}}, "ground_state": {"method": "r²SCAN+rVV10", "program": "our DFT code", "energy_above_hull_meV_per_atom": 113, "magnetic_order": "none"}, "notes_on_the_results": {"notes": ["The basins leave out 3% of the cell, where the density is under 0.001 electrons per bohr³.", "The remaining notes are on the crystal's structure and ground state.", "In r²SCAN+rVV10, a gap as narrow as this crystal's is often half the real one, or less."]}, "run_times": {"this_property": ["Our DFT code, r²SCAN+rVV10 single point with Bader charges (18 atoms, 81 k-points): 27 s on 16 vCPUs (Intel Xeon)."]}}